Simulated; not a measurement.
{"formula": "SrMg2FeH8", "space_group": "P-3m1", "property": "Seebeck coefficient against doping and temperature", "of": {"carriers": "electrons"}, "method": {"name": "Boltzmann equation at a constant relaxation time, on r²SCAN's bands with spin–orbit coupling", "program": "The DFT code and BoltzTraP2 26.3.1", "known_error": "In our only tests with gaps over 1 eV in r²SCAN, on three oxides and TiCoSb, whose gaps reach 2.2 eV, it fell short of all 14 measured coefficients, typically by a third."}, "notes": ["BoltzTraP2 interpolated the bands from 167 k-points that symmetry leaves distinct, and misses further points near the edges by about 1 meV.", "Each mass is that of one parabolic band with as many electrons and the same conductivity or Seebeck coefficient.", "The values without an axis are for grains of all orientations side by side.", "While one sign of carrier conducts, the coefficient depends on how the relaxation time changes with energy, and not on its length. The second set of values has scattering in proportion to the density of states, which in doped crystals missed measurements by more, nearly always falling short, and sometimes had the wrong sign.", "The highest power factor is sought among the dopings of 10¹⁷ to 10²¹ per cm³ that give the coefficient the carriers' own sign, and leave the Fermi level within 0.5 eV of the gap.", "Doping only moves the Fermi level in the static crystal's bands, which is crude at 10²¹ per cm³. Phonon drag and polarons are left out, and whether the crystal can be so doped or so heated isn't calculated.", "The remaining notes are on the crystal's structure and ground state.", "The gap in r²SCAN is typically 20 to 30% too narrow, by our tests."], "values": {"net_doping_per_cm3": [1e+18, 1e+19, 1e+20, 1e+21], "seebeck_coefficient_microvolt_per_K": {"300 K": [-563, -365, -179, -52], "600 K": [-652, -455, -260, -96], "900 K": [-704, -506, -309, -130]}, "seebeck_coefficient_with_scattering_by_density_of_states_microvolt_per_K": {"300 K": [-514, -318, -139, -31], "600 K": [-604, -407, -215, -63], "900 K": [-655, -457, -262, -91]}, "seebeck_coefficient_by_axis_microvolt_per_K": {"a": {"300 K": [-562, -365, -178, -51], "600 K": [-651, -453, -259, -93], "900 K": [-701, -502, -306, -125]}, "c": {"300 K": [-563, -366, -179, -53], "600 K": [-654, -457, -263, -100], "900 K": [-708, -510, -314, -137]}}, "conductivity_over_relaxation_time_1e18_per_ohm_m_s": {"300 K": [0.035, 0.35, 3.5, 34], "600 K": [0.035, 0.35, 3.5, 33], "900 K": [0.034, 0.34, 3.4, 32]}, "conductivity_over_relaxation_time_by_axis_1e18_per_ohm_m_s": {"a": {"300 K": [0.033, 0.33, 3.3, 31], "600 K": [0.032, 0.32, 3.2, 30], "900 K": [0.031, 0.31, 3.1, 29]}, "c": {"300 K": [0.041, 0.41, 4.0, 40], "600 K": [0.04, 0.4, 4.0, 39], "900 K": [0.04, 0.4, 4.0, 39]}}, "fermi_level_above_the_conduction_band_bottom_eV": {"300 K": [-0.1, -0.04, 0.03, 0.21], "600 K": [-0.26, -0.14, -0.01, 0.19], "900 K": [-0.44, -0.26, -0.08, 0.17]}, "conductivity_mass_in_electron_masses": {"300 K": [0.8, 0.8, 0.8, 0.83], "600 K": [0.81, 0.81, 0.81, 0.85], "900 K": [0.83, 0.83, 0.84, 0.88]}, "seebeck_mass_in_electron_masses": {"300 K": [1.7, 1.7, 1.7, 1.7], "600 K": [1.7, 1.7, 1.7, 1.7], "900 K": [1.7, 1.7, 1.7, 1.7]}, "highest_power_factor_over_relaxation_time_1e10_W_per_m_K2_s": {"300 K": 12, "600 K": 33, "900 K": 55}, "doping_at_that_power_factor_per_cm3": {"300 K": 2e+20, "600 K": 5e+20, "900 K": 8e+20}, "seebeck_coefficient_at_that_power_factor_microvolt_per_K": {"300 K": -128, "600 K": -136, "900 K": -148}, "gap_of_these_bands_eV": 2.25}, "structure": {"cell": {"a": 4.468, "c": 6.539}, "sites": [["Sr", "1a", 0, 0, 0], ["Mg", "2d", "1/3", "2/3", 0.3791], ["Fe", "1b", 0, 0, 0.5], ["H", "2d", "1/3", "2/3", 0.0882], ["H", "6i", 0.1611, 0.8389, 0.643]], "relaxed_in": "r²SCAN", "starting_structure": "a calculated one from the Materials Project"}, "ground_state": {"method": "r²SCAN", "program": "dft", "energy_above_hull_meV_per_atom": 0, "magnetic_order": "none"}, "notes_on_the_results": {"notes": ["The bands have a gap of 2.25 eV, against a gap of 2.25 eV without spin–orbit coupling.", "Within 0.3 eV of their bottom, the conduction bands have minima at M (3 valleys). Valleys with a barrier of under 15 meV between them count as one."]}, "run_times": {"this_property": ["r²SCAN+SOC single point with band energies, 3 runs (12 atoms, 100 k-points): from 4 s (bands at 39 k-points) to 13 s (bands at 114 k-points) on 16 vCPUs, summing to 25 s.", "BoltzTraP2, band interpolation and Boltzmann transport (12 atoms, 6 bands, 167 irreducible k-points): 5 s on 4 vCPUs (AMD EPYC).", "BoltzTraP2, band interpolation and search for valleys (12 atoms, 6 bands, 167 irreducible k-points): 4 s on 4 vCPUs (AMD EPYC).", "Together these used 7.3 vCPU-minutes."]}}